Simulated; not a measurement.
{"formula": "La2Ir4CuAs3", "space_group": "P-4m2", "property": "plasma frequency and Fermi velocity", "method": {"name": "r²SCAN", "program": "The DFT code and BoltzTraP2 26.3.1", "known_error": "In our tests on 28 metals, its plasma frequencies missed the measured ones by 13% in the median and were mostly too high, most of all in the magnets Fe and FeSn, at 1.7 and 2.6 times the measured."}, "notes": ["BoltzTraP2 interpolated the bands from 288 irreducible k-points. The sums over the Fermi surface are at 300 K, without spin–orbit coupling. The plasma frequency is Drude's, unscreened. All electrons are taken to have one mean free path λ, which isn't calculated. Correlations that make electrons heavier are left out."], "structure": {"cell": {"a": 4.228, "c": 10.217}, "sites": [["La", "2g", 0, 0.5, 0.2592], ["Ir", "1a", 0, 0, 0], ["Ir", "1b", 0.5, 0.5, 0], ["Ir", "2g", 0, 0.5, 0.6277], ["Cu", "1c", 0.5, 0.5, 0.5], ["As", "1d", 0, 0, 0.5], ["As", "2g", 0, 0.5, 0.8628]], "relaxed_in": "r²SCAN", "starting_structure": "a calculated one from the Alexandria database"}, "values": {"plasma_frequency_eV": 2.92, "rms_fermi_velocity_1e5_m_per_s": 4.35, "resistivity_times_mean_free_path_1e-16_ohm_m2": 26.2, "lowest_plasma_frequency_eV": 1.94, "highest_plasma_frequency_eV": 3.3, "resistivity_times_mean_free_path_along_best_axis_1e-16_ohm_m2": 20.5, "resistivity_times_mean_free_path_along_worst_axis_1e-16_ohm_m2": 59.4}, "ground_state": {"method": "r²SCAN", "program": "dft", "energy_above_hull_meV_per_atom": 18, "magnetic_order": "none"}, "notes_on_the_results": {"notes": ["The plasma frequency is 3.30 eV in the ab plane and 1.94 along c, with a root mean square of 2.92. On their own k-mesh, these sums have 0.32 states per eV and atom at the Fermi level.", "The resistivity times λ is 20.5 × 10⁻¹⁶ Ω m² in the ab plane and 59.4 along c, with a harmonic mean of 26.2."]}, "run_times": {"this_property": ["r²SCAN single point with band energies (10 atoms, 256 k-points, bands at 50 k-points): 24 s on 4 vCPUs (AMD EPYC).", "r²SCAN single point with band energies, 4 runs (10 atoms, 256 k-points): from 14 s (bands at 126 k-points) to 36 s (bands at 320 k-points) on 16 vCPUs (AMD EPYC), summing to 1.7 min.", "BoltzTraP2, band interpolation and Boltzmann transport, 3 runs (10 atoms, 7 bands): from 4 s (50 irreducible k-points) to 5 s (288 irreducible k-points) on 4 vCPUs (AMD EPYC), summing to 13 s.", "Together these used 29 vCPU-minutes."]}}